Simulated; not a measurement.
{"material": "amorphous Mg₀.₆Ga₀.₄O₁.₂ on GaSb", "family": "amorphous insulators on silicon, germanium and other cubic channels", "design": {"channel": "GaSb", "host": "Mg", "guest": "Ga", "share": 0.4, "nitrogen": 0}, "what": "one cell of amorphous Mg₀.₆Ga₀.₄O₁.₂", "formula": "Ga24Mg36O72", "method": "Quenched from the melt with the learned potential PET-MAD, which also gave the vibrations, and relaxed with its cell in r²SCAN (our DFT code). The gap with vibrations is from one snapshot, so its difference from the gap at rest is noisy. A gap is at Γ. It passes over one filled level for every 20 anions, and up to as many empty ones that are spread over fewer than ten atoms. The optical permittivity is from r²SCAN in VASP.", "check_against_measurements": {"summary": "This method failed its check, against internal photoemission from one group on 12 channels and photoemission from seven groups on silicon. Between channels, a change in the insulator's conduction edge over the channel's valence edge was 0.68 eV off (root mean square), where 0.5 was allowed and predicting no change gives 0.70. A change of insulator was 0.69 eV off for electrons, against 0.64, and 0.87 for holes, against 0.92. Without silica, both were about twice as far off as predicting no change. Against internal photoemission, the conduction edges of insulators other than silica lay 0.5 eV too low on silicon, on average, and 0.5 eV too high on germanium. Barriers for holes were 0.7 eV too high on average, and Al₂O₃'s and HfO₂'s on silicon 0.9 to 2.3 eV too high. Nine of the alloy channels weren't compared, SiGe among them. The channel's gap, which the barrier for electrons subtracts, is unchecked, as are the density, the permittivity and the bonds.", "properties": {}}, "caveats": ["By our own rule, a cell is partly crystallised if its cations' strongest Bragg peak is over half a perfect crystal's. Glassy ones have 0.15 to 0.4 of it, and some lie between.", "The hybrid's gaps of these glasses can miss those of real films by about 2 eV either way. Silica's is 9.9 eV against a measured 8.9 (Afanas'ev and Stesmans, 2000)."], "quench_ps": 14.7, "partly_crystallised": false, "density_g_cm3": 3.904, "optical_permittivity_zz": 3.1, "gap_ev": {"r2scan": 3.043, "hse06": 4.113, "dielectric_dependent_pbe0": 5.553, "dielectric_dependent_pbe0_with_vibrations": 5.196}, "cations": {"Ga": {"anions_around": 4.333, "median_bond_angstrom": 1.873}, "Mg": {"anions_around": 4.806, "median_bond_angstrom": 2.031}}, "largest_force_left_ev_angstrom": 0.023, "structure_from_learned_potential": {"lattice_angstrom": [[11.633, 0.0, 0.0], [0.0, 11.633, 0.0], [0.0, 0.0, 11.633]], "sites_fractional": [["Mg", 0.4762, 0.8682, 0.4565], ["O", 0.4045, 0.6592, 0.0741], ["Ga", 0.4123, 0.0305, 0.9377], ["O", 0.5639, 0.2867, 0.194], ["O", 0.9351, 0.3317, 0.8033], ["O", 0.8423, 0.5451, 0.8337], ["Mg", 0.2461, 0.4587, 0.7524], ["O", 0.2946, 0.383, 0.4061], ["O", 0.2511, 0.8627, 0.1607], ["Ga", 0.8131, 0.0103, 0.5396], ["Mg", 0.348, 0.3118, 0.8961], ["O", 0.5765, 0.4758, 0.05], ["Ga", 0.403, 0.194, 0.6961], ["Mg", 0.9294, 0.8701, 0.3714], ["Mg", 0.4238, 0.721, 0.6745], ["Ga", 0.2618, 0.9013, 0.7282], ["Ga", 0.0744, 0.2791, 0.7327], ["O", 0.2999, 0.1657, 0.5762], ["O", 0.7114, 0.4022, 0.3403], ["Mg", 0.9497, 0.187, 0.4363], ["O", 0.7588, 0.3826, 0.9852], ["Ga", 0.4161, 0.4931, 0.0675], ["Ga", 0.7498, 0.5108, 0.7055], ["Ga", 0.3607, 0.6793, 0.9149], ["Ga", 0.697, 0.8004, 0.606], ["O", 0.6223, 0.5029, 0.801], ["O", 0.8409, 0.8259, 0.5244], ["Mg", 0.6114, 0.1664, 0.8528], ["O", 0.5599, 0.998, 0.883], ["O", 0.3094, 0.3683, 0.0592], ["O", 0.6472, 0.0624, 0.255], ["Ga", 0.4745, 0.4832, 0.7614], ["O", 0.9122, 0.5633, 0.2398], ["O", 0.4589, 0.0578, 0.0883], ["Mg", 0.9775, 0.8496, 0.6572], ["O", 0.7634, 0.6292, 0.4285], ["O", 0.7673, 0.164, 0.507], ["O", 0.7349, 0.3938, 0.6042], ["O", 0.5496, 0.1415, 0.6858], ["Mg", 0.5952, 0.1228, 0.5176], ["Ga", 0.9818, 0.8612, 0.9595], ["Mg", 0.0141, 0.5946, 0.1107], ["Mg", 0.3952, 0.2187, 0.0995], ["O", 0.1811, 0.3306, 0.8518], ["O", 0.774, 0.1679, 0.8006], ["Mg", 0.0869, 0.6201, 0.3547], ["Mg", 0.6915, 0.2276, 0.3082], ["Mg", 0.4757, 0.0737, 0.2675], ["O", 0.3843, 0.557, 0.6576], ["O", 0.9719, 0.5263, 0.467], ["O", 0.1234, 0.307, 0.1942], ["O", 0.9679, 0.2301, 0.0241], ["O", 0.2839, 0.9446, 0.8805], ["O", 0.5032, 0.2623, 0.95], ["Mg", 0.7935, 0.7985, 0.0763], ["Ga", 0.1907, 0.1803, 0.2741], ["Mg", 0.5939, 0.6582, 0.4086], ["O", 0.2108, 0.6082, 0.4774], ["O", 0.4178, 0.4718, 0.2299], ["O", 0.54, 0.8029, 0.3218], ["O", 0.1613, 0.586, 0.2044], ["Mg", 0.1226, 0.6965, 0.7989], ["O", 0.7159, 0.686, 0.9601], ["Mg", 0.2379, 0.7062, 0.1116], ["O", 0.4724, 0.7519, 0.8354], ["Mg", 0.3547, 0.5226, 0.4908], ["Ga", 0.9698, 0.2669, 0.1711], ["Mg", 0.6666, 0.8979, 0.2661], ["O", 0.2093, 0.6986, 0.9443], ["Mg", 0.041, 0.0672, 0.6227], ["Mg", 0.6323, 0.0342, 0.0769], ["O", 0.7095, 0.1703, 0.0127], ["O", 0.9834, 0.2258, 0.6009], ["Ga", 0.7928, 0.6581, 0.2747], ["O", 0.0724, 0.7881, 0.3742], ["O", 0.83, 0.9161, 0.9574], ["O", 0.2923, 0.8841, 0.4461], ["O", 0.6454, 0.6257, 0.2287], ["O", 0.8883, 0.271, 0.299], ["O", 0.6988, 0.8535, 0.7614], ["O", 0.2394, 0.1298, 0.0347], ["O", 0.0932, 0.5378, 0.7616], ["Mg", 0.609, 0.8222, 0.9151], ["O", 0.628, 0.8607, 0.0936], ["Ga", 0.8394, 0.25, 0.928], ["Ga", 0.6316, 0.4001, 0.4778], ["Ga", 0.1847, 0.0836, 0.8894], ["Mg", 0.8201, 0.7212, 0.8242], ["O", 0.9431, 0.0192, 0.4455], ["O", 0.1625, 0.3772, 0.6223], ["O", 0.8136, 0.8168, 0.2551], ["O", 0.4652, 0.0371, 0.4333], ["O", 0.0314, 0.4685, 0.0071], ["Ga", 0.6239, 0.3073, 0.046], ["Mg", 0.2465, 0.4418, 0.2364], ["O", 0.6574, 0.96, 0.5596], ["Ga", 0.3315, 0.0199, 0.5183], ["O", 0.3983, 0.9419, 0.6495], ["O", 0.3976, 0.3468, 0.733], ["Ga", 0.888, 0.6575, 0.5273], ["O", 0.129, 0.0395, 0.2419], ["O", 0.55, 0.7494, 0.5594], ["O", 0.5556, 0.2651, 0.4382], ["Ga", 0.9844, 0.4749, 0.8604], ["Mg", 0.5316, 0.7349, 0.1649], ["O", 0.3456, 0.1449, 0.8372], ["O", 0.124, 0.1982, 0.4161], ["Ga", 0.6977, 0.5288, 0.9491], ["O", 0.1373, 0.9291, 0.6294], ["O", 0.961, 0.7455, 0.0625], ["Mg", 0.5944, 0.4672, 0.2289], ["O", 0.0804, 0.9806, 0.9799], ["O", 0.8956, 0.995, 0.6769], ["Mg", 0.8704, 0.447, 0.3568], ["Mg", 0.0923, 0.5382, 0.5852], ["Mg", 0.1369, 0.3357, 0.0158], ["Mg", 0.8238, 0.2481, 0.6544], ["Mg", 0.8037, 0.9957, 0.8144], ["O", 0.348, 0.1918, 0.262], ["Mg", 0.1741, 0.7701, 0.529], ["O", 0.2555, 0.7474, 0.7002], ["Ga", 0.183, 0.9893, 0.1006], ["O", 0.5221, 0.5109, 0.4508], ["O", 0.1004, 0.125, 0.769], ["Mg", 0.437, 0.3249, 0.331], ["Ga", 0.2146, 0.2898, 0.5038], ["O", 0.7784, 0.6586, 0.6559], ["O", 0.0256, 0.701, 0.6016], ["O", 0.3777, 0.5137, 0.8895], ["Mg", 0.1878, 0.8903, 0.3134], ["O", 0.9802, 0.7893, 0.8162], ["Mg", 0.559, 0.9676, 0.7107]]}, "structure_after_r2scan": {"lattice_angstrom": [[11.388, -0.161, -0.225], [-0.161, 11.82, 0.027], [-0.225, 0.027, 11.698]], "sites_fractional": [["Mg", 0.4802, 0.8727, 0.4548], ["O", 0.4017, 0.6535, 0.0736], ["Ga", 0.4144, 0.031, 0.9356], ["O", 0.5673, 0.2851, 0.1912], ["O", 0.932, 0.3347, 0.7999], ["O", 0.8477, 0.5487, 0.8384], ["Mg", 0.2455, 0.4585, 0.7561], ["O", 0.2927, 0.3827, 0.4072], ["O", 0.2491, 0.8616, 0.1598], ["Ga", 0.8087, 0.0131, 0.5385], ["Mg", 0.3479, 0.304, 0.8936], ["O", 0.5792, 0.4721, 0.0494], ["Ga", 0.4026, 0.1923, 0.6964], ["Mg", 0.9277, 0.8718, 0.3783], ["Mg", 0.4249, 0.7155, 0.6756], ["Ga", 0.2665, 0.9004, 0.7278], ["Ga", 0.0727, 0.2797, 0.7326], ["O", 0.2966, 0.1639, 0.5735], ["O", 0.7104, 0.4051, 0.3443], ["Mg", 0.9442, 0.1874, 0.4348], ["O", 0.764, 0.3831, 0.9851], ["Ga", 0.4154, 0.4898, 0.0656], ["Ga", 0.7529, 0.511, 0.709], ["Ga", 0.3603, 0.6749, 0.9138], ["Ga", 0.6954, 0.8013, 0.607], ["O", 0.6254, 0.5004, 0.8021], ["O", 0.84, 0.8264, 0.5284], ["Mg", 0.6146, 0.1644, 0.8545], ["O", 0.5626, 0.9985, 0.8833], ["O", 0.3149, 0.3612, 0.0515], ["O", 0.6488, 0.062, 0.2573], ["Ga", 0.4739, 0.4797, 0.7634], ["O", 0.9101, 0.5665, 0.2415], ["O", 0.4593, 0.0573, 0.0876], ["Mg", 0.9769, 0.8523, 0.6559], ["O", 0.7599, 0.6362, 0.429], ["O", 0.7651, 0.1655, 0.5043], ["O", 0.7365, 0.3953, 0.6084], ["O", 0.5519, 0.1431, 0.686], ["Mg", 0.591, 0.1268, 0.5186], ["Ga", 0.9856, 0.8538, 0.9588], ["Mg", 0.0096, 0.5898, 0.1097], ["Mg", 0.3989, 0.2183, 0.0996], ["O", 0.179, 0.3328, 0.8515], ["O", 0.7778, 0.1638, 0.8017], ["Mg", 0.0825, 0.6243, 0.3515], ["Mg", 0.6912, 0.2294, 0.3122], ["Mg", 0.4743, 0.0722, 0.2661], ["O", 0.3804, 0.5544, 0.6611], ["O", 0.9666, 0.5302, 0.4697], ["O", 0.1269, 0.309, 0.1958], ["O", 0.9731, 0.2311, 0.0243], ["O", 0.2828, 0.9424, 0.88], ["O", 0.5066, 0.2568, 0.9475], ["Mg", 0.7969, 0.7972, 0.0788], ["Ga", 0.19, 0.181, 0.2759], ["Mg", 0.5877, 0.6591, 0.4083], ["O", 0.2107, 0.6092, 0.4755], ["O", 0.4183, 0.4671, 0.2288], ["O", 0.5394, 0.8046, 0.3211], ["O", 0.1606, 0.5893, 0.2055], ["Mg", 0.1187, 0.6964, 0.787], ["O", 0.7163, 0.684, 0.9614], ["Mg", 0.2337, 0.7074, 0.1054], ["O", 0.4727, 0.7502, 0.8371], ["Mg", 0.353, 0.5205, 0.4954], ["Ga", 0.9684, 0.2735, 0.1687], ["Mg", 0.6684, 0.8992, 0.2649], ["O", 0.2067, 0.6976, 0.9367], ["Mg", 0.0428, 0.0699, 0.6234], ["Mg", 0.6346, 0.0363, 0.079], ["O", 0.7154, 0.1719, 0.0149], ["O", 0.9828, 0.2254, 0.5994], ["Ga", 0.7914, 0.66, 0.278], ["O", 0.0686, 0.7881, 0.377], ["O", 0.8306, 0.9074, 0.955], ["O", 0.2918, 0.8829, 0.4477], ["O", 0.6401, 0.6254, 0.2286], ["O", 0.8862, 0.2758, 0.2942], ["O", 0.6971, 0.8544, 0.7597], ["O", 0.2406, 0.1294, 0.032], ["O", 0.0933, 0.5364, 0.7586], ["Mg", 0.6134, 0.8251, 0.9153], ["O", 0.6293, 0.8617, 0.0933], ["Ga", 0.842, 0.2518, 0.9267], ["Ga", 0.6317, 0.4032, 0.4798], ["Ga", 0.1817, 0.0763, 0.8886], ["Mg", 0.8179, 0.7208, 0.8257], ["O", 0.937, 0.0217, 0.4444], ["O", 0.1632, 0.3784, 0.6204], ["O", 0.8155, 0.816, 0.2554], ["O", 0.4613, 0.0395, 0.4309], ["O", 0.0356, 0.4654, 0.0094], ["Ga", 0.6288, 0.3062, 0.0461], ["Mg", 0.2438, 0.4488, 0.2437], ["O", 0.6519, 0.9599, 0.5569], ["Ga", 0.3293, 0.0194, 0.518], ["O", 0.3991, 0.9511, 0.6516], ["O", 0.3975, 0.3431, 0.7338], ["Ga", 0.8859, 0.6581, 0.5321], ["O", 0.1349, 0.0374, 0.2431], ["O", 0.5446, 0.7491, 0.5577], ["O", 0.5543, 0.2677, 0.4392], ["Ga", 0.9893, 0.4741, 0.8609], ["Mg", 0.5299, 0.7359, 0.1639], ["O", 0.3435, 0.1412, 0.8337], ["O", 0.1189, 0.2005, 0.4124], ["Ga", 0.7004, 0.528, 0.9511], ["O", 0.1379, 0.9339, 0.6303], ["O", 0.965, 0.7414, 0.0631], ["Mg", 0.5965, 0.4656, 0.2257], ["O", 0.08, 0.978, 0.9807], ["O", 0.8952, 0.9961, 0.6756], ["Mg", 0.873, 0.4467, 0.3544], ["Mg", 0.095, 0.5389, 0.5836], ["Mg", 0.1396, 0.3315, 0.0155], ["Mg", 0.8229, 0.2494, 0.6556], ["Mg", 0.8127, 0.996, 0.8161], ["O", 0.3494, 0.191, 0.2604], ["Mg", 0.1753, 0.7695, 0.5279], ["O", 0.2572, 0.7498, 0.6947], ["Ga", 0.1874, 0.9922, 0.1029], ["O", 0.5217, 0.512, 0.4591], ["O", 0.0934, 0.1277, 0.773], ["Mg", 0.4336, 0.3248, 0.3316], ["Ga", 0.212, 0.2901, 0.5055], ["O", 0.7756, 0.6581, 0.6576], ["O", 0.0287, 0.7031, 0.6066], ["O", 0.3779, 0.5133, 0.888], ["Mg", 0.187, 0.8865, 0.3111], ["O", 0.98, 0.7906, 0.8137], ["Mg", 0.5629, 0.9708, 0.7109]]}, "run_times": ["r²SCAN and HSE06 on the channel's crystal in our DFT code (8 atoms): 64 s on 16 vCPUs (AMD EPYC).", "melt, quench and vibrations of the glass with PET-MAD, 6 runs (132 atoms): 2,598 to 3,046 s each on 4 vCPUs (AMD EPYC).", "r²SCAN relaxation of the glass in our DFT code, 6 runs (132 atoms): 172 to 951 s each on 16 vCPUs (AMD EPYC, Intel Xeon).", "levels of the glass in our DFT code, once with HSE06 and twice with dielectric-dependent PBE0, 6 runs (132 atoms): 370 to 1,791 s each on 16 vCPUs (AMD EPYC, Intel Xeon).", "melt and quench of the insulator on the channel with PET-MAD, 10 runs (298 atoms): 902 to 1,756 s each on 16 vCPUs (AMD EPYC, Intel Xeon).", "r²SCAN relaxation of the stack in our DFT code, 10 runs (298 atoms): 430 to 1,107 s each on 16 vCPUs (AMD EPYC, Intel Xeon)."]}